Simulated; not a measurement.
{"formula": "ScVRu2", "space_group": "P4/mmm", "property": "relaxed structure and formation energy", "method": {"name": "r²SCAN", "program": "dft", "known_error": "On alloys and other crystals with few anions or none in our tests, it missed measured formation enthalpies by 0.05 eV per atom and volumes by 1.5% on average. Its competing phases and elements may have used any of our builds. Put on one zero, their energies agreed within 0.13 meV per atom in nine of ten, but about one magnetic run in fifty ended in another state."}, "notes": ["A learned potential took the relaxation's first steps, and DFT finished it. No distortion of lower symmetry was looked for, except any that an order of spins or orbitals brings, so the crystal may be unstable against one.", "The hull is built from a list of measured and predicted phases of these elements, in the same method. Most of those were relaxed by a learned potential and then loosely by DFT, which in a few left the potential's cell as it was.", "In our tests the cohesive energies of 22 transition metals missed by 0.4 eV per atom on average, and a compound carries its elements' errors in proportion.", "The states at the Fermi level are averaged over about 0.1 eV.", "The formation energy is relative to hcp Sc (ferromagnetic in r²SCAN, unlike the real metal; the moments lower that metal by about 40 meV per Sc atom), bcc V and hcp Ru."], "caution": "Some of these results are doubtful; see the notes after them.", "values": {"formation_energy_eV_per_atom": -0.522, "energy_above_hull_meV_per_atom": 0, "cohesive_energy_eV_per_atom": 5.84, "band_gap_eV": 0.0, "states_at_fermi_level_per_eV_per_atom": 0.29, "unenhanced_sommerfeld_coefficient_mJ_per_K2_per_mol_of_atoms": 0.68, "density_g_per_cm3": 8.38, "volume_Å3_per_atom": 14.76, "magnetic_order": "none", "dimensions_of_bonding": 3, "is_polar": false, "nearest_neighbours_Å": {"V–Ru": 2.6, "Sc–Ru": 2.76}, "neighbours": {"Sc": "8 Ru at 2.76 Å, 4 Sc at 3.06 Å and 2 V at 3.15 Å", "V": "8 Ru at 2.60 Å, 4 V at 3.06 Å and 2 Sc at 3.15 Å", "Ru": "4 V at 2.60 Å, 4 Sc at 2.76 Å and 5 Ru (1 at 2.87 and 4 at 3.06 Å)"}, "lowest_mixture_of_other_formulas": [{"formula": "ScV2Ru3", "space_group": "P4/mmm", "share_of_atoms": 0.5, "formation_energy_eV_per_atom": -0.443, "structure_is_from": "Alexandria"}, {"formula": "Sc2VRu3", "space_group": "Cmmm", "share_of_atoms": 0.5, "formation_energy_eV_per_atom": -0.554, "structure_is_from": "Alexandria"}], "energy_above_that_mixture_meV_per_atom": -23}, "structure": {"cell": {"a": 3.063, "c": 6.294}, "sites": [["Sc", "1a", 0, 0, 0], ["V", "1b", 0, 0, 0.5], ["Ru", "2h", 0.5, 0.5, 0.2723]], "relaxed_in": "r²SCAN", "before_relaxation": {"source": "a calculated one from the Open Quantum Materials Database", "space_group": "P4/mmm", "cell": {"a": 3.067, "c": 6.317}, "sites": [["Sc", "1a", 0, 0, 0], ["V", "1b", 0, 0, 0.5], ["Ru", "2h", 0.5, 0.5, 0.2724]]}}, "notes_on_the_results": {"notes": ["Learned potentials relaxed some other structures of this formula and put them higher, and DFT didn't calculate them, so one may still be lower. The nearest is in space group Fm-3m, and is estimated to lie about 30 meV per atom higher.", "The relaxed crystal is itself among the listed phases, one from OQMD.", "No lower state came from starting with parallel or opposed spins. The first, coarse run had moments, which died in the relaxation.", "Its electrons could fill whole bands, but these overlap the next by at least 1.24 eV."]}, "run_times": {"relaxation_and_ground_state": ["The learned potential PET-OMat, first guess at the structure, which DFT may not use (4 atoms): 9 s on 4 vCPUs (AMD EPYC).", "r²SCAN single point, 4 runs (4 atoms): from 5 s (512 k-points, light settings) to 12 s (512 k-points, spin-polarised, light settings) on 4 vCPUs, summing to 35 s.", "r²SCAN relaxation, 2 runs (4 atoms, 576 k-points, spin-polarised, 5 steps): 17 to 20 s each on 4 vCPUs.", "r²SCAN relaxation (4 atoms, 3,388 k-points, 6 steps): 13 s on 16 vCPUs (AMD EPYC).", "r²SCAN single point, 5 runs (spin-polarised, light settings): from 7 s (4 atoms, 512 k-points) to 15 s (8 atoms, 256 k-points) on 4 vCPUs (AMD EPYC), summing to 60 s.", "r²SCAN single point with band energies (4 atoms, 810 k-points, bands at 325 k-points): 9 s on 4 vCPUs (AMD EPYC).", "Together these used 13 vCPU-minutes."]}}